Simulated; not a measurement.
{"formula": "Rb2HfSi2O7", "space_group": "P2_1/m", "property": "refractive index and optical absorption", "method": {"name": "r²SCAN by independent particles, moved to HSE06's gap, without excitons, local fields, phonons or spin–orbit coupling", "program": "dft", "known_error": "In our tests on 54 crystals with direct gaps over 1.2 eV, it missed the refractive index measured below the gap by 3% on average, while Abbe numbers were about a quarter too high, and absorption near the edge was often only half the measured."}, "notes": ["The onsets share the error of HSE06's gap. In our tests on 19 crystals other than halides to which it gave over 6 eV, HSE06 missed the measured gap, mostly an edge of absorption, by 0.65 eV on average, and was usually too narrow.", "The remaining notes are on the crystal's structure and ground state.", "The gap in r²SCAN is typically 20 to 30% too narrow, by our tests."], "structure": {"cell": {"a": 7.212, "b": 5.627, "c": 9.031, "beta": 107.71}, "sites": [["Rb", "2e", 0.185, 0.25, 0.0438], ["Rb", "2e", 0.3066, 0.25, 0.4682], ["Hf", "2e", 0.7705, 0.25, 0.2388], ["Si", "2e", 0.5682, 0.25, 0.8256], ["Si", "2e", 0.9054, 0.25, 0.6664], ["O", "2e", 0.691, 0.25, 0.6977], ["O", "2e", 0.7224, 0.25, 0.9979], ["O", "2e", 0.8478, 0.25, 0.4787], ["O", "4f", 0.0172, 0.0112, 0.7453], ["O", "4f", 0.4376, 0.0111, 0.7861]], "relaxed_in": "r²SCAN", "starting_structure": "a guess, made by putting other elements into another crystal's structure, and relaxing or resizing it with learned potentials"}, "values": {"refractive_index_at_long_wavelengths": 1.69, "electronic_permittivity": 2.85, "refractive_index_at_589_nm": 1.7, "refractive_index_at_589_nm_by_polarisation": {"at 29° from a": 1.68, "along b": 1.71, "at 46° from c": 1.72}, "birefringence_at_long_wavelengths": 0.037, "birefringence_at_589_nm": 0.04, "abbe_number": 61, "onset_of_direct_absorption_at_1_per_μm_eV": 7.1, "onset_above_band_gap_eV": 0.59, "onset_of_direct_absorption_at_10_per_μm_eV": 7.53, "direct_absorption_at_589_nm_per_μm": 0, "efficiency_of_an_ideal_solar_cell_0.5_μm_thick_by_direct_absorption_percent": 0.0}, "ground_state": {"method": "r²SCAN", "program": "dft", "energy_above_hull_meV_per_atom": 0, "magnetic_order": "none"}, "notes_on_the_results": {"notes": ["Every transition is moved up by 1.03 eV, which makes the least direct gap 6.51 eV, as in HSE06. That is also its band gap.", "The transition across r²SCAN's least direct gap, at Γ, is forbidden or nearly so: its Kane energy 2|p|²/m is under 0.01 eV. The first transition at that point whose mean Kane energy is 1 eV or more lies 1.12 eV higher.", "Direct absorption that is under 1 per μm, but can still matter in a thick piece, begins at the least direct gap of 6.51 eV.", "Some polarisation reaches 1 per μm at 7.00 eV, and at 7.39 eV all of them do, a spread of 0.39 eV. The first polarisation lies along b and the last at 31° from c, 90° apart.", "Up to 14 eV, the mean ε₂, smoothed by 0.1 eV, has peaks of 3.5 at 8.1 eV and 2.6 at 10.8 eV."]}, "run_times": {"this_property": ["HSE06 single point with band energies (24 atoms, 18 k-points, bands at 6 k-points): 11 s on 16 vCPUs (AMD EPYC).", "r²SCAN single point with independent-particle optics (24 atoms, 48 k-points, 178 bands, k·p interpolation between the k-points): 85 s on 4 vCPUs (Intel Xeon).", "r²SCAN single point with independent-particle optics (24 atoms, 48 k-points, 1 k-point for the optics, 57 empty bands): 34 s on 4 vCPUs (Intel Xeon).", "Together these used 11 vCPU-minutes."]}}